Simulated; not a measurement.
{"formula": "CdH4", "space_group": "P1", "property": "band gap", "method": {"name": "HSE06, without phonons or spin–orbit coupling", "program": "dft", "known_error": "In our tests HSE06 closed several narrow gaps, of up to 0.3 eV, and an optical one of 0.75 eV. A zero can also be false where the real crystal has a lower symmetry."}, "structure": {"cell": {"a": 2.868, "b": 2.894, "c": 9.191, "alpha": 99.05, "beta": 88.98, "gamma": 119.92}, "sites": [["Cd", "1a", 0, 0, 0], ["H", "1a", 0.1275, 0.3266, 0.3913], ["H", "1a", 0.1485, 0.4348, 0.3214], ["H", "1a", 0.8895, 0.8204, 0.6085], ["H", "1a", 0.9006, 0.9968, 0.6786]], "relaxed_in": "r²SCAN+rVV10", "starting_structure": "a calculated one from the Alexandria database"}, "values": {"band_gap_eV": 0.0}, "ground_state": {"method": "r²SCAN+rVV10", "program": "dft", "energy_above_hull_meV_per_atom": 77, "band_gap_eV": 0.0, "magnetic_order": "none"}, "notes_on_the_results": {"notes": ["The remaining notes are on the crystal's structure and ground state.", "The crystal's relaxation began in space group P1 with 10 atoms in the primitive cell, and ended within 0.03 Å of a smaller cell in that group."]}, "run_times": {"this_property": ["HSE06 single point with band energies (5 atoms, 270 k-points, bands at 6 k-points): 12 s on 16 vCPUs (Intel Xeon)."]}}